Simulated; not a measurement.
{"material": "amorphous SiO₂/largely crystalline HfO₂ with an oxide layer of 75% Ti and 25% W", "family": "dipole layers between amorphous silica and largely crystalline hafnia", "design": {"dopant": "W", "codopant": "Ti", "share": 75}, "added_cations_1e14_per_cm2": {"Ti": 5.44, "W": 1.81}, "method": "Learned potentials made this structure. NEP89 quenched the two films, and PET-MAD relaxed them, and then, with every mass set to 25 u, melted the middle of the stack at 5000 K, held it at 3200 K for 4.5 ps, cooled it to 1400 K in 9 ps and then to 100 K, and relaxed it. r²SCAN at 500 eV (PAW, Γ point, dipole correction) then relaxed it for up to 12 steps, towards 0.12 eV/Å. Atoms tagged 0 stayed where the potentials put them, and those tagged 2 moved as one body. The undoped stacks' and crystalline oxides' values were calculated beforehand in the DFT code, with the same PAW files. A threshold shift is the vacuum step of a blank, which is the same stack with a layer of HfO₂, less this stack's.", "check_against_measurements": "This method missed its check: for six elements, differences between mean shifts were 0.32 V off, where 0.25 was allowed and predicting no change gives 0.44. That supports a large change's direction, and not its size. The other quantities are unchecked. Measured with Ti alone, in other stacks: about +0.25 V for 1 nm of its oxide (Maeng et al., Applied Physics Letters 96, 082905, 2010). No measured shift was compared for W.", "limits": "There is no silicon channel, gate metal or fixed charge, and the layer was put at the interface by hand. The potentials have no explicit long-range electrostatics. PET-MAD's energies favour large dipoles more than r²SCAN's do, so it probably exaggerates differences between layers. The slab's free faces can set its gap. The melt's height is fixed by an assumed volume for each oxide, which the added thickness mostly repeats.", "note": "This is one small glass. Its step scatters from glass to glass by 0.6 to 1.2 V, depending on the layer, so only the mean of many is a prediction. A state's shares are as the DFT code divides it among the atoms, and another division would give other shares.", "zero_of_the_shifts": "The blank only adds HfO₂ to HfO₂, which should shift nothing, yet its vacuum step lies 0.26 ± 0.05 V from that of the stack with no layer, for an unknown cause. So the zero of these shifts is unsure by about that much, and those from the blank were mostly more negative than the measured ones. This layer's mean shift is negative from the blank and positive from the stack with no layer, so the calculation doesn't show which way it moves a threshold.", "threshold_shift_of_all_cells_V": {"mean": -0.244, "standard_error": 0.078, "cells": 125, "mean_from_the_stack_with_no_layer": 0.011}, "r2SCAN": {"vacuum_step_hafnia_less_silica_eV": -0.113, "slab_gap_eV": 2.493, "highest_filled_state_shares": {"O": 0.95, "Si": 0.0, "Hf": 0.05, "W": 0.0, "Ti": 0.0}, "lowest_empty_state_shares": {"O": 0.21, "Si": 0.02, "Hf": 0.0, "W": 0.0, "Ti": 0.77}, "threshold_shift_V": -0.771, "largest_force_left_eV_per_angstrom": 0.085, "dopants": {"Ti": {"effective_coordination_number": 4.25, "oxygen_bond_angstrom": 1.859, "share_of_its_oxygens_on_Si": 0.3, "share_of_its_oxygens_on_Hf": 0.61}, "W": {"effective_coordination_number": 4.36, "oxygen_bond_angstrom": 1.824, "share_of_its_oxygens_on_Si": 0.1, "share_of_its_oxygens_on_Hf": 0.7}}, "Si_O_Si_bridges": 44, "oxygens_on_one_Si": 8, "O_O_bonds": 0}, "structure_from_the_learned_potentials": {"cell_angstrom": [10.5, 10.5, 29.0], "elements": "O Si O O O O Si O O O Si O O Si O O Si Si Si O O Si O O O Si Si O Si O O O Si O O Si Si O O Si O Si O Si O O O O Si Si O O Si O O Si O O Si O O O O O O O Si O O O Si O O O Hf O O O O O Hf O O Hf O O Hf O O O Hf O O O Hf O O O Hf O Hf O O O O O O O O O O O Hf O O Hf Hf Hf O O Hf O O Hf Hf Hf Hf Hf Hf Hf O O O Hf Hf Hf O O O O O O Hf O O W O Ti O Ti O O O O Ti O Ti O W O O O O O Ti O O Ti O O", "tags": "01001000101100110111010010110011010010011000100000010010000101110110111111221222111211221221211221211122211212222211212222212122211111112111121211111111111111111111111111", "positions_angstrom": [[7.891, 5.193, 6.16], [9.185, 1.425, 10.526], [6.822, 0.282, 7.889], [1.609, 0.13, 7.84], [2.273, 0.829, 9.869], [0.536, 1.276, 5.718], [8.693, 3.921, 6.824], [8.406, 7.182, 7.861], [4.66, 2.358, 14.259], [0.491, 7.145, 7.753], [8.545, 5.047, 9.773], [7.894, 1.89, 9.657], [2.058, 3.404, 5.21], [9.74, 7.282, 8.799], [9.817, 6.108, 9.896], [7.069, 8.989, 9.796], [4.563, 2.6, 8.098], [3.126, 9.905, 9.837], [2.143, 7.474, 11.433], [7.261, 6.02, 9.759], [5.439, 8.671, 7.593], [8.465, 9.009, 10.606], [3.94, 5.146, 5.071], [1.858, 6.798, 5.48], [2.299, 6.654, 10.01], [4.308, 0.776, 5.769], [5.815, 5.844, 10.441], [2.604, 9.031, 11.162], [6.03, 9.64, 8.743], [7.02, 7.79, 5.687], [6.192, 0.213, 13.544], [5.112, 1.958, 11.733], [7.302, 1.797, 8.155], [9.697, 8.672, 9.583], [4.41, 7.724, 5.325], [0.564, 7.515, 6.157], [4.199, 5.648, 12.718], [9.622, 7.086, 5.529], [4.414, 2.258, 5.021], [4.558, 3.256, 10.947], [8.848, 10.466, 11.144], [1.221, 1.483, 8.642], [6.127, 2.892, 8.196], [3.434, 6.524, 5.807], [3.125, 6.844, 12.565], [3.928, 3.719, 7.144], [5.436, 10.142, 5.412], [4.317, 1.161, 7.361], [8.194, 6.815, 6.28], [3.628, 3.622, 5.555], [8.135, 2.38, 6.871], [9.004, 5.53, 13.611], [0.884, 2.815, 6.139], [3.536, 6.479, 7.417], [10.304, 1.541, 9.346], [1.424, 10.497, 6.218], [8.848, 4.271, 8.384], [2.868, 0.084, 5.482], [5.616, 8.594, 5.976], [8.713, 4.639, 11.328], [0.703, 9.109, 5.899], [0.362, 9.416, 16.298], [5.731, 4.229, 10.403], [4.771, 10.176, 9.686], [10.112, 3.799, 6.05], [3.872, 2.777, 9.554], [3.39, 7.146, 8.879], [1.507, 2.741, 7.655], [4.807, 6.763, 9.592], [8.43, 7.871, 11.774], [5.758, 1.81, 13.235], [3.014, 8.714, 8.687], [9.499, 4.537, 16.58], [3.196, 8.667, 19.687], [10.107, 0.662, 22.45], [8.359, 10.046, 22.163], [2.656, 9.81, 14.581], [6.607, 9.724, 23.975], [8.358, 7.323, 21.971], [8.354, 2.073, 21.964], [0.503, 3.24, 15.852], [6.595, 3.321, 19.671], [10.24, 6.29, 20.175], [4.856, 8.577, 23.552], [0.11, 1.404, 16.645], [8.475, 9.259, 18.551], [1.356, 8.579, 23.556], [1.355, 4.8, 22.165], [3.702, 4.26, 11.932], [4.856, 10.047, 22.16], [8.356, 3.324, 23.549], [3.644, 3.577, 19.43], [8.357, 4.798, 22.163], [5.068, 7.594, 15.336], [7.761, 7.393, 18.901], [3.107, 2.031, 23.919], [3.111, 7.283, 23.928], [9.433, 6.832, 17.632], [6.606, 5.912, 22.454], [3.345, 0.839, 20.374], [1.906, 0.4, 16.168], [10.313, 7.015, 15.355], [4.854, 4.799, 22.164], [6.603, 7.284, 23.923], [6.605, 2.032, 23.917], [1.819, 4.265, 14.665], [3.468, 9.671, 16.973], [4.852, 7.324, 21.968], [4.518, 6.387, 18.002], [4.854, 2.073, 21.963], [10.103, 2.03, 23.922], [1.356, 10.048, 22.163], [3.106, 0.662, 22.448], [1.353, 7.326, 21.973], [3.02, 6.122, 20.227], [6.759, 10.458, 18.394], [8.358, 8.576, 23.554], [10.287, 5.022, 18.444], [3.105, 9.725, 23.976], [1.353, 2.075, 21.966], [4.855, 3.324, 23.549], [10.108, 9.723, 23.979], [10.104, 7.281, 23.932], [1.402, 7.48, 19.943], [10.106, 5.914, 22.457], [10.089, 0.161, 18.353], [1.354, 3.326, 23.551], [6.608, 0.661, 22.448], [3.105, 5.914, 22.456], [3.078, 4.93, 18.24], [6.744, 5.125, 15.317], [8.283, 1.284, 18.151], [6.05, 8.626, 19.009], [8.279, 2.317, 19.923], [4.783, 7.254, 19.812], [4.96, 2.258, 19.913], [6.605, 4.472, 23.977], [9.577, 3.692, 19.583], [7.013, 6.669, 17.206], [9.913, 0.801, 20.188], [6.584, 6.349, 20.196], [10.105, 4.471, 23.979], [8.427, 6.116, 15.708], [3.104, 4.472, 23.979], [0.509, 8.694, 18.626], [0.597, 7.706, 16.786], [1.728, 0.461, 18.267], [9.484, 6.416, 12.103], [2.469, 2.212, 15.815], [3.314, 10.356, 18.889], [5.586, 6.184, 12.016], [9.742, 2.97, 14.336], [6.668, 0.766, 20.301], [4.121, 4.404, 16.56], [5.384, 5.949, 16.115], [7.118, 2.702, 13.244], [3.473, 3.638, 14.967], [6.651, 10.134, 16.341], [7.342, 9.769, 14.737], [7.801, 8.028, 14.767], [8.813, 0.102, 14.65], [1.456, 6.409, 18.161], [1.331, 3.973, 17.688], [4.892, 0.873, 18.358], [3.542, 8.589, 15.519], [4.372, 5.252, 14.259], [2.249, 7.39, 16.057], [8.746, 3.438, 12.998], [9.562, 2.323, 11.768], [0.644, 7.163, 12.025]]}, "structure_after_r2SCAN": {"cell_angstrom": [10.5, 10.5, 29.0], "elements": "O Si O O O O Si O O O Si O O Si O O Si Si Si O O Si O O O Si Si O Si O O O Si O O Si Si O O Si O Si O Si O O O O Si Si O O Si O O Si O O Si O O O O O O O Si O O O Si O O O Hf O O O O O Hf O O Hf O O Hf O O O Hf O O O Hf O O O Hf O Hf O O O O O O O O O O O Hf O O Hf Hf Hf O O Hf O O Hf Hf Hf Hf Hf Hf Hf O O O Hf Hf Hf O O O O O O Hf O O W O Ti O Ti O O O O Ti O Ti O W O O O O O Ti O O Ti O O", "tags": "01001000101100110111010010110011010010011000100000010010000101110110111111221222111211221221211221211122211212222211212222212122211111112111121211111111111111111111111111", "positions_angstrom": [[7.891, 5.193, 6.16], [9.194, 1.444, 10.52], [6.822, 0.282, 7.889], [1.609, 0.13, 7.84], [2.293, 0.865, 9.849], [0.536, 1.276, 5.718], [8.693, 3.921, 6.824], [8.406, 7.182, 7.861], [4.816, 2.5, 14.266], [0.491, 7.145, 7.753], [8.576, 5.054, 9.782], [7.898, 1.908, 9.655], [2.058, 3.404, 5.21], [9.74, 7.282, 8.799], [9.861, 6.102, 9.88], [7.072, 8.995, 9.794], [4.563, 2.6, 8.098], [3.137, 9.933, 9.813], [2.186, 7.51, 11.413], [7.322, 6.064, 9.752], [5.439, 8.671, 7.593], [8.471, 9.029, 10.601], [3.94, 5.146, 5.071], [1.858, 6.798, 5.48], [2.342, 6.675, 9.998], [4.308, 0.776, 5.769], [5.863, 5.913, 10.4], [2.62, 9.07, 11.134], [6.03, 9.64, 8.743], [7.02, 7.79, 5.687], [6.261, 0.297, 13.53], [5.236, 2.059, 11.735], [7.302, 1.797, 8.155], [9.692, 8.68, 9.568], [4.41, 7.724, 5.325], [0.564, 7.515, 6.157], [4.291, 5.74, 12.695], [9.622, 7.086, 5.529], [4.414, 2.258, 5.021], [4.627, 3.325, 10.939], [8.848, 10.488, 11.139], [1.221, 1.483, 8.642], [6.127, 2.892, 8.196], [3.434, 6.524, 5.807], [3.185, 6.902, 12.529], [3.928, 3.719, 7.144], [5.436, 10.142, 5.412], [4.317, 1.161, 7.361], [8.194, 6.815, 6.28], [3.628, 3.622, 5.555], [8.135, 2.38, 6.871], [9.135, 5.621, 13.611], [0.884, 2.815, 6.139], [3.536, 6.479, 7.417], [10.296, 1.522, 9.322], [1.424, 10.497, 6.218], [8.848, 4.271, 8.384], [2.868, 0.084, 5.482], [5.616, 8.594, 5.976], [8.739, 4.677, 11.347], [0.703, 9.109, 5.899], [0.547, 9.64, 16.276], [5.769, 4.301, 10.341], [4.78, 10.195, 9.676], [10.112, 3.799, 6.05], [3.91, 2.799, 9.572], [3.417, 7.177, 8.865], [1.507, 2.741, 7.655], [4.856, 6.83, 9.55], [8.451, 7.903, 11.77], [5.877, 1.902, 13.237], [3.026, 8.741, 8.661], [9.71, 4.741, 16.573], [3.435, 8.914, 19.657], [10.363, 0.914, 22.429], [8.616, 10.297, 22.142], [2.874, 10.022, 14.564], [6.864, 9.975, 23.954], [8.614, 7.574, 21.95], [8.611, 2.324, 21.943], [0.708, 3.458, 15.851], [6.84, 3.554, 19.625], [10.497, 6.522, 20.163], [5.113, 8.828, 23.531], [0.322, 1.618, 16.604], [8.707, 9.494, 18.52], [1.612, 8.83, 23.535], [1.612, 5.051, 22.145], [3.793, 4.34, 11.925], [5.112, 10.298, 22.14], [8.612, 3.575, 23.529], [3.883, 3.819, 19.42], [8.614, 5.049, 22.142], [5.281, 7.801, 15.29], [7.995, 7.638, 18.884], [3.364, 2.282, 23.898], [3.368, 7.534, 23.907], [9.655, 7.055, 17.631], [6.863, 6.163, 22.434], [3.592, 1.083, 20.347], [2.113, 0.613, 16.149], [10.515, 7.214, 15.343], [5.111, 5.05, 22.143], [6.86, 7.535, 23.902], [6.862, 2.283, 23.896], [2.027, 4.441, 14.644], [3.709, 9.915, 16.948], [5.109, 7.575, 21.947], [4.744, 6.629, 17.979], [5.111, 2.324, 21.942], [10.359, 2.281, 23.901], [1.612, 10.299, 22.142], [3.362, 0.914, 22.428], [1.61, 7.577, 21.952], [3.27, 6.365, 20.199], [6.99, 10.695, 18.372], [8.614, 8.827, 23.533], [10.514, 5.246, 18.435], [3.362, 9.976, 23.955], [1.609, 2.326, 21.945], [5.111, 3.575, 23.528], [10.364, 9.974, 23.958], [10.36, 7.532, 23.911], [1.649, 7.716, 19.926], [10.362, 6.165, 22.436], [10.311, 0.386, 18.335], [1.611, 3.577, 23.531], [6.865, 0.912, 22.427], [3.362, 6.165, 22.435], [3.304, 5.166, 18.235], [6.94, 5.32, 15.33], [8.512, 1.514, 18.122], [6.289, 8.859, 18.985], [8.516, 2.546, 19.902], [5.023, 7.502, 19.798], [5.209, 2.505, 19.895], [6.862, 4.723, 23.956], [9.805, 3.932, 19.58], [7.232, 6.9, 17.183], [10.155, 1.031, 20.158], [6.823, 6.596, 20.168], [10.362, 4.722, 23.958], [8.621, 6.31, 15.714], [3.361, 4.723, 23.958], [0.74, 8.915, 18.601], [0.803, 7.931, 16.768], [1.954, 0.69, 18.235], [9.537, 6.464, 12.088], [2.684, 2.426, 15.861], [3.553, 10.607, 18.868], [5.659, 6.273, 11.964], [9.974, 3.12, 14.295], [6.909, 1.0, 20.275], [4.339, 4.632, 16.559], [5.595, 6.177, 16.125], [7.265, 2.75, 13.281], [3.676, 3.822, 14.99], [6.827, 10.274, 16.331], [7.46, 9.895, 14.711], [7.986, 8.174, 14.719], [8.899, 0.276, 14.583], [1.683, 6.644, 18.142], [1.553, 4.204, 17.673], [5.132, 1.13, 18.326], [3.772, 8.826, 15.515], [4.551, 5.408, 14.229], [2.46, 7.634, 16.039], [8.888, 3.487, 13.005], [9.627, 2.355, 11.735], [0.685, 7.235, 11.988]]}, "run_times": ["melt and quench of 2 cells with the learned potential PET-MAD, 64 runs (170 atoms): 3,708 to 6,446 s each on 4 vCPUs (AMD EPYC).", "r²SCAN relaxation, 128 runs (170 atoms): 111 to 1,023 s each on 16 vCPUs (AMD EPYC, Intel Xeon).", "HSE06 single point, 4 runs (170 atoms): 633 to 946 s each on 16 vCPUs (AMD EPYC, Intel Xeon)."]}